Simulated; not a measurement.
{"material": "amorphous Ta₇₄La₁₉Si₇ oxide", "nominal_atomic_percent": {"La": 5.8, "O": 69.47, "Si": 2.14, "Ta": 22.6}, "how_its_cells_were_made": "The learned potential PET-MAD-S 1.6 cooled 6 melts of about 99 atoms (starting temperature 3900 to 4500 K) at 85 to 99 K/ps, with its pressure corrected to DFT's, to 45% of their starting temperature, and then to 300 K in a few ps. VASP, in r²SCAN+rVV10 without spin, then relaxed each glass's atoms and volume at 0 K. Springs kept the hot anions from pairing. So fast a quench leaves more disorder than a real glass has, and the composition may really crystallise or unmix.", "cell": "Number 4 of 6. One cell's values scatter about the glass's.", "atoms_in_the_cell": {"La": 6, "O": 68, "Si": 2, "Ta": 22}, "structure": {"method": "A learned potential's quench, last relaxed in r²SCAN+rVV10 by our DFT code.", "cubic_cell_side_angstrom": 11.134, "positions_angstrom": {"La": [[6.77, 4.93, 3.09], [1.34, 5.59, 10.91], [7.43, 9.31, 3.04], [6.15, 7.71, 10.9], [8.59, 3.61, 10.35], [0.67, 9.06, 8.24]], "O": [[3.59, 1.43, 2.64], [2.87, 3.17, 0.53], [3.95, 5.29, 10.0], [2.66, 10.17, 4.75], [2.58, 10.42, 0.88], [2.52, 7.92, 3.25], [9.81, 2.18, 2.53], [3.01, 5.5, 1.48], [1.27, 6.63, 8.65], [0.48, 4.53, 6.4], [0.32, 10.26, 3.31], [2.81, 3.97, 5.1], [2.8, 10.81, 7.49], [0.1, 0.22, 8.56], [0.92, 1.17, 1.67], [1.67, 1.96, 6.96], [5.16, 6.78, 6.29], [1.45, 3.91, 8.95], [4.71, 1.02, 0.48], [10.19, 9.65, 10.12], [4.77, 9.77, 10.6], [10.34, 2.35, 5.22], [7.99, 7.65, 1.29], [4.99, 8.1, 8.68], [4.49, 6.04, 3.74], [8.95, 0.19, 3.56], [0.57, 4.03, 3.39], [10.84, 7.2, 0.35], [9.6, 9.67, 1.65], [5.74, 10.85, 3.16], [7.19, 8.15, 7.21], [8.87, 6.02, 6.32], [8.29, 4.19, 1.42], [6.54, 2.23, 3.98], [9.81, 0.7, 0.34], [7.54, 7.0, 3.91], [7.83, 2.21, 6.32], [1.67, 1.52, 4.52], [3.19, 7.82, 0.44], [5.27, 3.42, 2.01], [5.28, 8.34, 2.06], [4.95, 9.5, 6.74], [4.53, 1.29, 5.7], [7.3, 9.96, 11.06], [8.31, 7.61, 9.86], [6.75, 5.7, 8.62], [9.55, 5.31, 8.99], [9.94, 10.95, 6.24], [7.81, 1.37, 9.84], [3.72, 4.79, 7.5], [7.43, 10.79, 5.7], [5.46, 5.91, 1.21], [0.82, 8.86, 6.0], [5.63, 4.26, 5.39], [5.43, 0.29, 8.87], [5.67, 3.01, 7.73], [2.15, 1.32, 10.06], [2.45, 6.42, 6.06], [9.25, 5.07, 3.68], [7.03, 1.24, 1.2], [5.82, 3.68, 10.39], [8.97, 8.68, 5.06], [10.94, 7.39, 3.92], [9.7, 8.12, 7.66], [8.45, 10.51, 8.38], [10.79, 4.17, 0.57], [10.3, 2.28, 9.32], [2.64, 9.36, 9.54]], "Si": [[5.57, 8.04, 7.15], [3.24, 9.35, 11.06]], "Ta": [[0.98, 3.22, 5.0], [4.39, 4.33, 0.62], [8.49, 9.62, 6.69], [2.79, 0.55, 5.73], [5.27, 4.54, 8.76], [1.11, 8.84, 4.21], [5.56, 1.37, 2.44], [9.25, 6.77, 4.65], [1.04, 1.98, 8.77], [6.02, 2.48, 5.87], [1.78, 5.28, 7.53], [9.58, 0.32, 9.62], [3.88, 7.15, 2.22], [10.36, 0.29, 2.13], [3.98, 5.46, 5.45], [10.05, 3.95, 2.26], [8.6, 6.63, 8.17], [6.37, 0.37, 10.7], [9.42, 8.33, 0.24], [8.99, 1.06, 5.26], [2.67, 1.25, 1.01], [4.26, 10.05, 8.48]]}}, "density": {"method": "The volume that VASP's r²SCAN+rVV10 gave after the learned potential's quench.", "known_error": "It was 4% from the measured density (root mean square) in 45 oxide glasses and dense films.", "g_per_cm3": 7.17}, "thermal_conductivity": {"method": "Calculated by the harmonic theory of Allen and Feldman, in r²SCAN+rVV10 without spin, by our plane-wave PAW DFT code. That relaxed the cell's atoms again at its volume, to 0.003 eV/Å, and found its force constants by perturbation theory, at 500 eV and Γ. They were interpolated to 4×4×4 wavevectors, with the long-ranged forces of the Born charges. A mode's diffusivity sums its couplings to the others by the heat flux, and we gave that sum's delta function a Gaussian's standard deviation of 1.1 meV, which is four spacings of the lower half of the modes. The modes have Bose–Einstein statistics, and the structure is frozen at every temperature. Anharmonicity, the long free paths of sound waves, any electrons' heat and a film's interfaces are left out.", "known_error": "It usually reads low, and it failed its check on films. For about 55 bulk oxide glasses at room temperature, it gave a median 0.8 of the measured value, and 0.65 to 1.1 for eight in ten. About a quarter of those were measured as diffusivities, which we multiplied by our own heat capacities. For 19 oxide and nitride films the median was 0.8 too, but that range was 0.5 to 1.6, and it predicted the changes between one laboratory's films no better than assuming none. In–Zn and In–Ga–Zn oxides read 0.45 to 0.75, and no oxide of Hf or Zr could be checked. Other temperatures are nearly unchecked, and the cold values can be much lower still, as Si₃N₄'s was at 100 K.", "at_300_k_w_per_m_k": 0.637, "along_x_y_and_z_at_300_k_w_per_m_k": [0.577, 0.669, 0.666], "by_temperature_w_per_m_k": {"100 K": 0.351, "150 K": 0.46, "200 K": 0.538, "250 K": 0.595, "300 K": 0.637, "400 K": 0.691, "500 K": 0.723, "600 K": 0.743}}, "dielectric_response": {"method": "Perturbation theory in r²SCAN+rVV10 by our DFT code, on a shifted 2×2×2 mesh, with the ions' part from the harmonic modes at Γ. One soft mode can dominate that part in a cell.", "known_error": "These weren't themselves checked against measurements. In 356 oxide cells both constants were a median 2% above those of a method in VASP, whose static constant erred by about 25% against measured oxides. That one was 1.6 to 1.8 times too high for five of nine films with much La or Zr, and only 0.4 to 0.6 of the four highest measured constants, those of Nb₂O₅, SrTa₂O₆, LaLuO₃ and a bismuth borate.", "electronic_dielectric_constant": 4.12, "static_dielectric_constant": 17.7, "mean_born_charges_e": {"La": 4.45, "O": -2.42, "Si": 3.43, "Ta": 5.95}}, "run_times": ["r²SCAN+rVV10 relaxation, perturbation theory with a field and Allen–Feldman sums in our DFT code (98 atoms): 581 s on 16 vCPUs (AMD EPYC)."]}